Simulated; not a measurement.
{"formula": "Cu6GeSi", "space_group": "P4/mmm", "property": "Bader charges", "method": {"name": "r²SCAN, with Bader's analysis of the density", "program": "our DFT code", "known_error": "In our tests on over 100 crystals, our DFT code's and VASP's mean charges of an element differed by 0.01 e in the median, and by about 0.3 e at most, in perchlorates, where our DFT code's match a calculation with all the electrons."}, "notes": ["A Bader charge is not an oxidation state: in a salt it's usually smaller, and in an alloy it also counts how the atoms share the space.", "Our own script averages the atoms' charges, and gives any maximum of the density on a bond between two like atoms of a non-metal or metalloid to those atoms.", "Electrons between the atoms, as in an electride, count as an atom's unless the density has a maximum there."], "structure": {"cell": {"a": 3.635, "c": 7.271}, "sites": [["Cu", "1a", 0, 0, 0], ["Cu", "1b", 0, 0, 0.5], ["Cu", "4i", 0, 0.5, 0.258], ["Ge", "1c", 0.5, 0.5, 0], ["Si", "1d", 0.5, 0.5, 0.5]], "relaxed_in": "r²SCAN", "starting_structure": "a calculated one from the Alexandria database"}, "values": {"mean_charges_e": {"Cu": 0.02, "Ge": -0.12, "Si": 0.02}, "mean_basin_volumes_Å3": {"Cu": 11.3, "Ge": 14.9, "Si": 13.4}}, "ground_state": {"method": "r²SCAN", "program": "our DFT code", "energy_above_hull_meV_per_atom": 48, "magnetic_order": "none"}, "run_times": {"this_property": ["Our DFT code, r²SCAN single point with Bader charges (8 atoms, 968 k-points): 30 s on 4 vCPUs (AMD EPYC)."]}}